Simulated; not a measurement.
{"material": "amorphous Sc₂Sn₂O₇ on 4H-SiC", "family": "amorphous insulators on GaN and silicon carbide", "design": {"channel": "4H-SiC", "host": "Sc", "guest": "Sn", "share": 0.5, "nitrogen": 0}, "what": "one cell of amorphous Sc₂Sn₂O₇", "formula": "Sc20Sn20O70", "method": "Quenched from the melt with the learned potential PET-MAD, which also gave the vibrations, and relaxed with its cell in r²SCAN (our DFT code). The gap with vibrations is from one snapshot, so its difference from the gap at rest is noisy. A gap is at Γ. It passes over one filled level for every 20 anions, and up to as many empty ones that are spread over fewer than ten atoms. The optical permittivity is from r²SCAN in VASP.", "check_against_measurements": {"summary": "Barriers for holes were compared with 18 photoemission values from three groups, mostly of simple oxides on GaN. A change of insulator within one group's values was 0.63 eV off, against 1.03 eV for predicting no change, but among the metal oxides alone it was hardly better than predicting no change. Barriers for electrons failed the same check (1.6 eV off, no better than no change), and oxynitrides, the interface's own dipole and the other properties are unchecked.", "properties": {"barrier for holes": {"bar": "missed, with an error in a change of 0.63 eV, where 0.5 was allowed and predicting no change gives 1.03", "least_change_taken_as_resolved": "0.65 eV"}}, "failed": {"barrier for electrons": "an error in a change of 1.63 eV, against a bar of 0.50 and 1.60 for predicting no change"}}, "known_limit": "Against 12 measured cases on GaN and SiC, ten of this method's conduction edges were within about 0.8 eV, as often high as low. MgO's was about 3 eV too low, and that of an oxide of Al and Ti 1.5 eV too high. So a change in the barrier for electrons between insulators was no better than predicting none.", "caveats": ["By our own rule, a cell is partly crystallised if its cations' strongest Bragg peak is over half a perfect crystal's. Glassy ones have 0.15 to 0.4 of it, and some lie between.", "The hybrid's gaps of these glasses can miss those of real films by about 2 eV either way. Silica's is 9.9 eV against a measured 8.9 (Afanas'ev and Stesmans, 2000), and MgO's barriers on GaN are 2.3 eV for holes and 0.1 for electrons, against a measured 1.2 and 2.8 (Supardan and colleagues, 2019)."], "quench_ps": 13.8, "partly_crystallised": false, "density_g_cm3": 5.006, "optical_permittivity_zz": 4.025, "gap_ev": {"r2scan": 2.803, "hse06": 3.83, "dielectric_dependent_pbe0": 4.558, "dielectric_dependent_pbe0_with_vibrations": 4.209}, "cations": {"Sc": {"anions_around": 6.15, "median_bond_angstrom": 2.113}, "Sn": {"anions_around": 5.5, "median_bond_angstrom": 2.051}}, "largest_force_left_ev_angstrom": 0.198, "structure_from_learned_potential": {"lattice_angstrom": [[11.462, 0.0, 0.0], [0.0, 11.462, 0.0], [0.0, 0.0, 11.462]], "sites_fractional": [["O", 0.8076, 0.9948, 0.2084], ["O", 0.732, 0.04, 0.7501], ["O", 0.2, 0.8258, 0.0351], ["O", 0.5566, 0.74, 0.3796], ["O", 0.7948, 0.709, 0.2457], ["Sc", 0.1356, 0.1501, 0.3707], ["O", 0.8314, 0.2234, 0.1289], ["O", 0.613, 0.2073, 0.9106], ["O", 0.6771, 0.5726, 0.8484], ["Sn", 0.4857, 0.4104, 0.138], ["O", 0.3356, 0.3467, 0.5852], ["Sc", 0.7239, 0.893, 0.0836], ["O", 0.9208, 0.8969, 0.648], ["O", 0.9406, 0.1385, 0.7033], ["Sc", 0.8122, 0.6801, 0.8792], ["O", 0.0202, 0.1702, 0.2448], ["Sc", 0.2158, 0.4894, 0.1925], ["Sn", 0.4854, 0.0816, 0.9405], ["Sc", 0.8985, 0.9951, 0.8167], ["Sn", 0.3092, 0.1886, 0.1252], ["Sc", 0.052, 0.7635, 0.742], ["O", 0.9156, 0.6442, 0.7246], ["O", 0.9856, 0.6862, 0.9285], ["Sc", 0.4821, 0.7014, 0.541], ["O", 0.1588, 0.991, 0.4477], ["O", 0.6754, 0.7305, 0.583], ["O", 0.759, 0.4864, 0.5934], ["O", 0.0703, 0.7791, 0.3599], ["O", 0.5217, 0.4654, 0.9755], ["O", 0.1193, 0.7844, 0.5831], ["O", 0.6629, 0.3827, 0.147], ["Sc", 0.6208, 0.5499, 0.6886], ["O", 0.1805, 0.5312, 0.003], ["O", 0.1245, 0.5568, 0.3355], ["O", 0.2335, 0.7332, 0.8064], ["O", 0.5512, 0.3188, 0.4339], ["Sn", 0.9712, 0.6437, 0.2954], ["Sn", 0.4205, 0.3119, 0.7436], ["Sn", 0.3914, 0.8114, 0.7795], ["O", 0.3185, 0.8232, 0.326], ["Sn", 0.32, 0.9324, 0.4607], ["O", 0.6977, 0.7352, 0.0186], ["O", 0.0709, 0.4072, 0.155], ["O", 0.5527, 0.6014, 0.156], ["O", 0.4891, 0.2336, 0.1454], ["Sn", 0.9444, 0.0832, 0.1093], ["O", 0.3954, 0.4751, 0.2798], ["Sc", 0.5562, 0.1427, 0.4889], ["Sn", 0.7279, 0.5518, 0.1755], ["O", 0.0397, 0.6951, 0.143], ["O", 0.8933, 0.5034, 0.2182], ["O", 0.6641, 0.9902, 0.5197], ["O", 0.6173, 0.0251, 0.0578], ["Sn", 0.7082, 0.3861, 0.4592], ["Sc", 0.6823, 0.4005, 0.9287], ["O", 0.3165, 0.3735, 0.0871], ["Sn", 0.9226, 0.2209, 0.5481], ["Sn", 0.7417, 0.889, 0.6453], ["Sc", 0.6601, 0.1742, 0.1576], ["O", 0.0458, 0.9003, 0.8474], ["O", 0.3753, 0.2124, 0.8784], ["O", 0.7396, 0.2362, 0.571], ["Sn", 0.026, 0.8364, 0.0113], ["Sn", 0.7763, 0.0126, 0.38], ["O", 0.1407, 0.2685, 0.7757], ["Sn", 0.2074, 0.3503, 0.9279], ["O", 0.8292, 0.852, 0.4311], ["O", 0.4929, 0.6817, 0.7208], ["O", 0.4161, 0.0666, 0.4429], ["Sn", 0.7285, 0.7012, 0.4143], ["Sc", 0.179, 0.8137, 0.2143], ["O", 0.9493, 0.1267, 0.9356], ["O", 0.9642, 0.3648, 0.6543], ["Sc", 0.4245, 0.664, 0.2828], ["O", 0.4718, 0.9564, 0.8188], ["O", 0.3465, 0.6202, 0.4511], ["O", 0.422, 0.7363, 0.9463], ["Sc", 0.5609, 0.6384, 0.9712], ["Sc", 0.9916, 0.5246, 0.0374], ["Sn", 0.2624, 0.6778, 0.9773], ["Sc", 0.4182, 0.4346, 0.4572], ["Sc", 0.1745, 0.654, 0.4752], ["Sc", 0.1623, 0.3621, 0.6311], ["O", 0.9258, 0.0691, 0.453], ["O", 0.024, 0.3996, 0.9186], ["O", 0.8722, 0.9295, 0.0019], ["O", 0.3025, 0.4308, 0.8039], ["Sc", 0.0097, 0.8923, 0.4927], ["O", 0.8688, 0.3305, 0.4065], ["O", 0.0935, 0.2541, 0.5028], ["Sn", 0.9685, 0.2649, 0.8245], ["O", 0.7974, 0.3119, 0.8238], ["O", 0.663, 0.1362, 0.3326], ["O", 0.2679, 0.2099, 0.2888], ["O", 0.7707, 0.8293, 0.8061], ["Sc", 0.9365, 0.3256, 0.2328], ["O", 0.0563, 0.9484, 0.1481], ["O", 0.8076, 0.5194, 0.0125], ["O", 0.531, 0.5295, 0.5415], ["O", 0.3762, 0.8401, 0.5965], ["Sn", 0.9306, 0.5289, 0.6023], ["O", 0.5827, 0.3844, 0.7519], ["O", 0.5202, 0.1816, 0.663], ["Sn", 0.6783, 0.2063, 0.7421], ["O", 0.109, 0.531, 0.5846], ["O", 0.2925, 0.6598, 0.1623], ["O", 0.6899, 0.5295, 0.3552], ["O", 0.8965, 0.6263, 0.4566], ["O", 0.1681, 0.2122, 0.0258], ["O", 0.368, 0.0408, 0.0612]]}, "structure_after_r2scan": {"lattice_angstrom": [[11.416, -0.026, 0.196], [-0.026, 11.2, 0.552], [0.196, 0.552, 11.429]], "sites_fractional": [["O", 0.7761, 0.9915, 0.1943], ["O", 0.7282, 0.0301, 0.758], ["O", 0.2076, 0.8673, 0.0047], ["O", 0.5671, 0.776, 0.3776], ["O", 0.8079, 0.7456, 0.237], ["Sc", 0.0762, 0.1353, 0.3629], ["O", 0.7875, 0.2228, 0.0829], ["O", 0.5911, 0.1689, 0.9227], ["O", 0.6766, 0.5386, 0.8579], ["Sn", 0.5215, 0.3862, 0.2093], ["O", 0.331, 0.3414, 0.574], ["Sc", 0.7169, 0.8502, 0.0932], ["O", 0.8988, 0.8864, 0.6574], ["O", 0.9403, 0.1491, 0.6958], ["Sc", 0.8251, 0.6429, 0.8663], ["O", 0.945, 0.1601, 0.2425], ["Sc", 0.1999, 0.4391, 0.2045], ["Sn", 0.4559, 0.0472, 0.9498], ["Sc", 0.9037, 0.0019, 0.8025], ["Sn", 0.3321, 0.1754, 0.1904], ["Sc", 0.068, 0.7503, 0.7517], ["O", 0.935, 0.6279, 0.7225], ["O", 0.9919, 0.6861, 0.9205], ["Sc", 0.4822, 0.7147, 0.533], ["O", 0.1352, 0.0063, 0.4923], ["O", 0.6735, 0.7285, 0.5785], ["O", 0.7678, 0.4981, 0.5948], ["O", 0.0772, 0.8048, 0.344], ["O", 0.5489, 0.4631, 0.0416], ["O", 0.1136, 0.7666, 0.5778], ["O", 0.702, 0.408, 0.1926], ["Sc", 0.6195, 0.545, 0.695], ["O", 0.2036, 0.5328, 0.0429], ["O", 0.1387, 0.5666, 0.3138], ["O", 0.2302, 0.7224, 0.8222], ["O", 0.5524, 0.3322, 0.3979], ["Sn", 0.9903, 0.6688, 0.2757], ["Sn", 0.4153, 0.2991, 0.7278], ["Sn", 0.3873, 0.7939, 0.7749], ["O", 0.3096, 0.8394, 0.3519], ["Sn", 0.2999, 0.9598, 0.4643], ["O", 0.751, 0.686, 0.0207], ["O", 0.0453, 0.3799, 0.1721], ["O", 0.5834, 0.6957, 0.1478], ["O", 0.5026, 0.2221, 0.1562], ["Sn", 0.9142, 0.0811, 0.0926], ["O", 0.443, 0.5247, 0.2719], ["Sc", 0.5557, 0.1448, 0.4822], ["Sn", 0.7353, 0.5886, 0.1808], ["O", 0.0627, 0.7113, 0.1181], ["O", 0.9023, 0.5363, 0.199], ["O", 0.6636, 0.994, 0.5223], ["O", 0.5866, 0.9674, 0.0631], ["Sn", 0.6917, 0.4124, 0.4697], ["Sc", 0.7105, 0.3789, 0.9628], ["O", 0.3308, 0.3264, 0.28], ["Sn", 0.9045, 0.2357, 0.5406], ["Sn", 0.7214, 0.8814, 0.6613], ["Sc", 0.6452, 0.1179, 0.1331], ["O", 0.0481, 0.9055, 0.8254], ["O", 0.3514, 0.1846, 0.8686], ["O", 0.7239, 0.2459, 0.5749], ["Sn", 0.0291, 0.8492, 0.9977], ["Sn", 0.7783, 0.0268, 0.3721], ["O", 0.1444, 0.2649, 0.7582], ["Sn", 0.2225, 0.3171, 0.9077], ["O", 0.8387, 0.8677, 0.422], ["O", 0.485, 0.6671, 0.7096], ["O", 0.4101, 0.0898, 0.4219], ["Sn", 0.7361, 0.7242, 0.4103], ["Sc", 0.2147, 0.899, 0.1882], ["O", 0.9694, 0.128, 0.9269], ["O", 0.9634, 0.3693, 0.6432], ["Sc", 0.4453, 0.7062, 0.2688], ["O", 0.449, 0.9458, 0.8196], ["O", 0.3592, 0.6251, 0.4509], ["O", 0.4248, 0.7126, 0.9398], ["Sc", 0.5751, 0.6332, 0.973], ["Sc", 0.0131, 0.5194, 0.0316], ["Sn", 0.2614, 0.6982, 0.0099], ["Sc", 0.4125, 0.452, 0.445], ["Sc", 0.1891, 0.6777, 0.4425], ["Sc", 0.155, 0.352, 0.5949], ["O", 0.9165, 0.0792, 0.4605], ["O", 0.0561, 0.3862, 0.9182], ["O", 0.8611, 0.9245, 0.9912], ["O", 0.3276, 0.4246, 0.807], ["Sc", 0.0018, 0.8816, 0.5018], ["O", 0.8464, 0.3469, 0.3987], ["O", 0.0762, 0.2642, 0.47], ["Sn", 0.9695, 0.2772, 0.8144], ["O", 0.7921, 0.2944, 0.8282], ["O", 0.6584, 0.1405, 0.3199], ["O", 0.2141, 0.0673, 0.2776], ["O", 0.7077, 0.7753, 0.8094], ["Sc", 0.8769, 0.3364, 0.2161], ["O", 0.0456, 0.9655, 0.1263], ["O", 0.8515, 0.4725, 0.9855], ["O", 0.5431, 0.5099, 0.5389], ["O", 0.3764, 0.8521, 0.5951], ["Sn", 0.9423, 0.542, 0.585], ["O", 0.5762, 0.3654, 0.749], ["O", 0.513, 0.1695, 0.6575], ["Sn", 0.6639, 0.1985, 0.7528], ["O", 0.1178, 0.527, 0.5533], ["O", 0.313, 0.7413, 0.1662], ["O", 0.6935, 0.5625, 0.3568], ["O", 0.9053, 0.6441, 0.4393], ["O", 0.2456, 0.2862, 0.0774], ["O", 0.3522, 0.0311, 0.0985]]}, "run_times": ["r²SCAN and HSE06 on the channel's crystal in our DFT code (8 atoms): 8 s on 16 vCPUs (Intel Xeon).", "melt, quench and vibrations of the glass with PET-MAD, 6 runs (110 atoms): 2,367 to 4,949 s each on 4 vCPUs (AMD EPYC).", "r²SCAN relaxation of the glass in our DFT code, 6 runs (110 atoms): 185 to 1,303 s each on 16 vCPUs (AMD EPYC, Intel Xeon).", "levels of the glass in our DFT code, once with HSE06 and twice with dielectric-dependent PBE0, 6 runs (110 atoms): 324 to 819 s each on 16 vCPUs (AMD EPYC, Intel Xeon).", "melt and quench of the insulator on the channel with PET-MAD, 10 runs (279 atoms): 785 to 2,337 s each on 16 vCPUs (AMD EPYC, Intel Xeon).", "r²SCAN relaxation of the stack in our DFT code, 10 runs (375 atoms): 186 to 452 s each on 16 vCPUs (AMD EPYC, Intel Xeon)."]}